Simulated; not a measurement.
{"formula": "ZrPtGe", "space_group": "F-43m", "property": "spin–orbit splittings at the band edges", "method": {"name": "r²SCAN with spin–orbit coupling", "program": "dft", "known_error": "In our tests on 11 semiconductors with no atom heavier than tellurium, r²SCAN's split-off energies were typically 5% under the measured ones (in Carrier and Wei, arXiv:cond-mat/0403409), while its gaps are usually too narrow, and its spin splittings have had only one test against measurement (Sakano et al., arXiv:1205.3005)."}, "notes": ["The bands, and so the gap, were made self-consistent with spin–orbit coupling, with no atom moved.", "Coordinates of k are in the reciprocal axes of the conventional cell.", "The remaining notes are on the crystal's structure and ground state.", "In an intermetallic compound, boride, carbide or silicide of a transition metal, the gap in r²SCAN can be too wide as well as too narrow.", "With spin–orbit coupling a gap in r²SCAN is usually too narrow, so it needn't be nearer the real one than the gap without."], "values": {"r²SCAN_gap_without_the_coupling_eV": 1.35, "r²SCAN_gap_with_the_coupling_eV": 1.19, "valence_top_at": "Γ", "conduction_bottom_at": "near k = (1, 0.03, 0)", "valence_split_off_energy_eV": 0.66, "valence_spin_splitting_meV": 0, "conduction_spin_splitting_meV": 12, "conduction_spin_splitting_coefficient_α_eV_Å": 0.21}, "structure": {"cell": {"a": 6.17}, "sites": [["Zr", "4a", 0, 0, 0], ["Pt", "4c", 0.25, 0.25, 0.25], ["Ge", "4b", 0.5, 0.5, 0.5]], "relaxed_in": "r²SCAN", "starting_structure": "a calculated one from the Alexandria database"}, "ground_state": {"method": "r²SCAN", "program": "dft", "energy_above_hull_meV_per_atom": 0, "magnetic_order": "none"}, "notes_on_the_results": {"notes": ["Without the coupling, the valence edge at Γ is a threefold level. With it, the edge there is fourfold, counting spins, and a twofold level lies 662 meV lower, which is the split-off energy.", "Without the coupling, the conduction edge isn't a threefold level that lies clear of the other bands, so it gets no split-off energy.", "Spins at the valence edge: the band's two branches lie within 1 meV of each other. At Γ the level is fourfold, or nearly, so no one linear coefficient describes it. In the directions that were tried, a step of 0.004 Å⁻¹ parts the two levels nearest the gap as an α of up to 0.05 eV Å would, which doesn't count.", "Spins at the conduction edge: the band's two branches lie 12 meV apart. The edge lies 0.028 Å⁻¹ from X, where time reversal makes them meet, and 2.7 meV lower than the band there. Near X they part by 2αk, with a linear coefficient α of 0.21 eV Å across [1 0 0] and next to nothing along it. The spins turn the opposite way to k as k goes round the point, in Dresselhaus's pattern. Their component along any one axis makes up at most 50% of their squared length, with each direction of k weighted by its splitting squared. The points that are equivalent to it, or nearly, have other axes, and over them all the share is 33%. Rashba's pattern makes up 0% of the spins' squared length, with the same weights."]}, "run_times": {"this_property": ["r²SCAN+SOC single point with band energies (3 atoms, 6×6×6 k-mesh, with a search for the band edges over many further k-points): 8 s on 4 vCPUs (AMD EPYC)."]}}